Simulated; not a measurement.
{"formula": "IrGa2Sn", "space_group": "Cmcm", "property": "Mössbauer parameters", "of": {"nucleus": "119Sn"}, "method": {"name": "r²SCAN", "program": "dft", "known_error": "In our tests its isomer shifts missed 27 measured ones by 0.12 mm/s on average, and its splittings were typically a quarter off, and too large for tin(II)."}, "notes": ["The parameters are for atoms at rest. Velocities are for the γ ray of 23.87 keV. The splitting has the sign of eQVzz, for the excited level's tabulated quadrupole moment Q of −132 mb (Stone, IAEA, INDC(NDS)-0833, 2021).", "The isomer shift is against CaSnO₃ or SnO₂, from the density at the nucleus by a straight line that is fitted to the measured shifts of 27 sites. How well it ranks similar crystals hasn't been tested.", "Spin–orbit coupling is left out, which can move the gradients at and beside Ir and Sn. In our tests it moved some heavy elements' by next to nothing, and Bi's in Bi₂Se₃ by over half.", "The remaining notes are on the crystal's structure and ground state.", "r²SCAN puts grey tin, the reference for Sn, about 0.1 eV per atom too far below white tin, the metal (against the real difference in Mehl et al., arXiv:2010.07168). So a metal's formation energy can be about 0.1 eV too high for each Sn atom, as our fit to measured intermetallics also finds, with a wide scatter. That changes its energy above the hull only where elemental Sn is a competing phase."], "values": {"sites": {"Sn": {"isomer_shift_mm_per_s": 2.13, "quadrupole_splitting_mm_per_s": -2.64, "Vzz_1e21_V_per_m2": 29.8, "asymmetry": 0.66, "Vzz_axis": "along c"}}}, "structure": {"cell": {"a": 3.793, "b": 9.069, "c": 8.246}, "sites": [["Ir", "4c", 0, 0.2179, 0.25], ["Ga", "8f", 0, 0.3596, 0.5404], ["Sn", "4c", 0, 0.9287, 0.25]], "relaxed_in": "r²SCAN", "starting_structure": "a calculated one from the Alexandria database"}, "ground_state": {"method": "r²SCAN", "program": "dft", "energy_above_hull_meV_per_atom": 115, "magnetic_order": "none"}, "notes_on_the_results": {"notes": ["By Löwdin's projections, Sn's valence shell holds 1.37 s and 2.22 p electrons, of which the p orbital along the axis of Vzz holds 0.56 electrons, and the two across it 0.83 each on average. These counts move charge from anions to cations, so they compare only between sites with like neighbours, and to about 0.03 electron. In our tests such counts followed large changes of a gradient, but not always those of about 10%. In a few test crystals an s electron was worth about +3.6 mm/s of shift, and a p electron −0.4."]}, "run_times": {"this_property": ["r²SCAN single point with electric field gradients, 2 runs (8 atoms): 8 s (1,512 k-points) and 25 s (3,072 k-points) on 16 vCPUs (AMD EPYC).", "r²SCAN single point (8 atoms, 640 k-points): 36 s on 4 vCPUs (AMD EPYC).", "Together these used 11 vCPU-minutes."]}}